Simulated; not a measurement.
{"formula": "Co4ZnGa11", "space_group": "P2/m", "property": "Bader charges", "method": {"name": "r²SCAN, with Bader's analysis of the density", "program": "our DFT code", "known_error": "In our tests on over 100 crystals, our DFT code's and VASP's mean charges of an element differed by 0.01 e in the median, and by about 0.3 e at most, in perchlorates, where our DFT code's match a calculation with all the electrons."}, "notes": ["A Bader charge is not an oxidation state: in a salt it's usually smaller, and in an alloy it also counts how the atoms share the space.", "Our own script averages the atoms' charges, and gives any maximum of the density on a bond between two like atoms of a non-metal or metalloid to those atoms.", "Electrons between the atoms, as in an electride, count as an atom's unless the density has a maximum there."], "structure": {"cell": {"a": 6.18, "b": 6.32, "c": 6.237, "beta": 90.1}, "sites": [["Co", "2m", 0.1585, 0, 0.6478], ["Co", "2n", 0.3443, 0.5, 0.1569], ["Zn", "1a", 0, 0, 0], ["Ga", "1b", 0, 0.5, 0], ["Ga", "1g", 0.5, 0, 0.5], ["Ga", "1h", 0.5, 0.5, 0.5], ["Ga", "4o", 0.1497, 0.2357, 0.3391], ["Ga", "4o", 0.346, 0.254, 0.8506]], "relaxed_in": "r²SCAN", "starting_structure": "a calculated one from the Materials Project"}, "values": {"mean_charges_e": {"Co": -0.59, "Zn": 0.15, "Ga": 0.2}, "mean_basin_volumes_Å3": {"Co": 13.0, "Zn": 14.3, "Ga": 16.1}}, "ground_state": {"method": "r²SCAN", "program": "our DFT code", "energy_above_hull_meV_per_atom": 0, "magnetic_order": "none"}, "run_times": {"this_property": ["Our DFT code, r²SCAN single point with Bader charges (16 atoms, 360 k-points): 45 s on 16 vCPUs (Intel Xeon)."]}}